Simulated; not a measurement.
{"formula": "SrPdV2O8", "space_group": "P-3m1", "property": "electric field gradients and quadrupole couplings", "method": {"name": "r²SCAN", "program": "dft", "known_error": "In our tests on 74 crystals, 83 quadrupole couplings of various elements lay typically 10% from the measured ones, and within 25% four times in five, though small ones can be far off."}, "notes": ["The gradients are for atoms at rest. Vzz is the tensor's principal value of largest size. A coupling is the size of eQVzz/h, for the isotope's tabulated quadrupole moment Q (Stone, IAEA, INDC(NDS)-0833, 2021). A site's number counts its element's sites in the structure's order.", "The remaining notes are on the crystal's structure and ground state.", "In our tests on compounds of Rh, Ir, Pd, Pt or Au with oxygen or a halogen, the gap in r²SCAN was typically 30 to 50% narrower than HSE06's, which may itself be too wide."], "values": {"sites": {"Sr": {"Vzz_1e21_V_per_m2": -11.5, "asymmetry": 0.0, "isotope": "87Sr", "quadrupole_coupling_size_MHz": 85.0, "highest_NQR_line_MHz": 14.2}, "Pd": {"Vzz_1e21_V_per_m2": null}, "V": {"Vzz_1e21_V_per_m2": 0.5, "asymmetry": 0.0, "Vzz_axis": "along c (towards a neighbouring O)", "isotope": "51V", "quadrupole_coupling_size_MHz": 0.623, "highest_NQR_line_MHz": 0.134}, "O1": {"Vzz_1e21_V_per_m2": 1.28, "asymmetry": 0.0, "isotope": "17O", "quadrupole_coupling_size_MHz": 0.793, "highest_NQR_line_MHz": 0.238}, "O2": {"Vzz_1e21_V_per_m2": 11.1, "asymmetry": 0.1, "isotope": "17O", "quadrupole_coupling_size_MHz": 6.87, "highest_NQR_line_MHz": 2.06}}}, "structure": {"cell": {"a": 5.498, "c": 6.756}, "sites": [["Sr", "1a", 0, 0, 0], ["Pd", "1b", 0, 0, 0.5], ["V", "2d", "1/3", "2/3", 0.2482], ["O", "2d", "1/3", "2/3", 0.0063], ["O", "6i", 0.1583, 0.8417, 0.3158]], "relaxed_in": "r²SCAN", "starting_structure": "a calculated one from the Alexandria database"}, "ground_state": {"method": "r²SCAN", "program": "dft", "energy_above_hull_meV_per_atom": 70, "magnetic_order": "none"}, "notes_on_the_results": {"notes": ["In 10²¹ V/m², Vzz comes out as −1.02 (asymmetry 0.00) at Pd. That isn't given as a value, since it's what is left of large parts that cancel, on which our codes have disagreed.", "By Löwdin's projections, V's d orbitals hold 3.30 electrons, and dxy + dx²−y² − (dxz + dyz)/2 − dz² is −0.12, with z along the axis of Vzz. These counts move charge from anions to cations, so they compare only between sites with like neighbours, and to about 0.03 electron. A positive imbalance makes Vzz more positive, but uneven p orbitals, which aren't counted, often outweigh it."]}, "run_times": {"this_property": ["r²SCAN single point with electric field gradients (12 atoms, 288 k-points): 12 s on 4 vCPUs (AMD EPYC).", "r²SCAN single point (12 atoms, 288 k-points): 15 s on 4 vCPUs (AMD EPYC).", "Together these used 1.8 vCPU-minutes."]}}